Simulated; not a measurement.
{"formula": "Li4SrP2", "space_group": "R-3m", "property": "point defect", "of": {"defect": "interstitial P"}, "method": {"name": "r²SCAN supercell at one k-point, searched from several starting structures in PBEsol, corrected for its size, and set against HSE06's band edges", "program": "VASP 6.6.1, with our DFT code for the band edges and the permittivity, and pydefect 0.10.1 for the correction", "known_error": "This sort of defect wasn't checked systematically, but donors' levels deeper than 0.1 eV were 0.4 eV from measured ones on average, and anion vacancies' 0.6 eV, and localised holes were up to 0.8 eV too deep; formation energies were 0.5 eV off for Schottky and Frenkel pairs, nearly all in halides, and a like calculation of neutral oxygen vacancies was 0.8 eV off."}, "notes": ["Charges from +3 to −3 were calculated, in a supercell of 49 atoms whose images lie 10.2 Å apart. There, at one mean-value k-point, away from Γ, VASP relaxed 24 defect structures with PBEsol, and then, with r²SCAN, the best at each charge that the defect held. A relaxation stops, often at its first step in the second functional, once it is predicted to gain under 4 meV more in the first or 8 meV in the second, and that gain is counted. One that runs out of steps may have up to 50 meV left. The size correction (after Kumagai and Oba) uses a static permittivity of 13.2 to 17.6 by axis.", "Aligned by the mean electrostatic potential, HSE06's valence-band top lies 0.31 eV below r²SCAN's, and its conduction-band bottom 0.04 eV below r²SCAN's, whose gap is 1.38 eV with the supercell's settings. Unless it is said below, a deep level stays put while those edges move, so its depth changes by that edge's shift.", "The remaining notes are on the crystal's structure and ground state.", "The gap in r²SCAN is typically 20 to 30% too narrow, by our tests."], "caution": "Some of these results are doubtful; see the notes after them.", "structure": {"cell": {"a": 4.284, "c": 23.526}, "sites": [["Li", "6c", 0, 0, 0.1377], ["Li", "6c", 0, 0, 0.4298], ["Sr", "3a", 0, 0, 0], ["P", "6c", 0, 0, 0.2458]], "relaxed_in": "r²SCAN", "starting_structure": "a calculated one from the Materials Project"}, "values": {"host_band_gap_eV": 1.65, "stable_charges": [3, 2, 0, -1], "further_charges_may_be_stable": true, "transition_levels": [{"charges": "+3/+2", "above_valence_band_eV": 0.25, "below_conduction_band_eV": 1.41}, {"charges": "+2/0", "above_valence_band_eV": 0.32, "below_conduction_band_eV": 1.33}, {"charges": "0/-1", "above_valence_band_eV": 0.54, "below_conduction_band_eV": 1.11, "kind": "hole localised at the defect"}], "formation_energy_with_fermi_level_at_valence_band_top_eV": {"+3": 0.92, "+2": 1.16, "+1": 1.53, "0": 1.81, "-1": 2.35}, "formation_energy_with_fermi_level_in_mid_gap_eV": 1.53, "growth_for_these_energies": {"favours_the_defect": "most", "chemical_potentials_from_elements_at_0_K_eV": {"P": -0.43}, "in_equilibrium_with": ["solid Li₃P from the Materials Project", "solid Li₂SrP₂ from OQMD"]}, "opposite_growth": {"chemical_potentials_from_elements_at_0_K_eV": {"P": -3.28}, "in_equilibrium_with": ["elemental Li", "solid LiSrP from the Materials Project"], "adds_to_formation_energy_eV": 2.85}, "unpaired_electrons": {"+3": 0, "+2": 1, "0": 1, "-1": 0}}, "ground_state": {"method": "r²SCAN", "program": "our DFT code", "energy_above_hull_meV_per_atom": 0, "magnetic_order": "none"}, "notes_on_the_results": {"notes": ["The level (+2/0) takes more than one electron at once, but there the charge +1 lies 0.04 eV higher, so near that a negative U isn't shown. At the level (0/−1) the hole is localised on and around one P (one with 1 P neighbour). Its energy is taken from the orbital that it empties, in the distorted cell with that orbital filled, since r²SCAN would spread it out, and moves with the valence-band top from r²SCAN to HSE06. In our tests holes that spread this far over their neighbours came out 0.2 to 0.3 eV too deep in a cell of the usual size.", "At a charge of −1, it has 1 P at 2.11 Å and 1 Li at 2.52 Å, and one P atom has moved 0.9 Å away from it. At a charge of +2, with one unpaired electron and 76% of the atoms' spin on four P, it has 3 P at 2.35 to 2.43 Å and 4 Li at 2.44 to 2.72 Å, and one Li atom has moved 2.5 Å away from it. At a charge of +3, it has 3 P at 2.23 to 2.27 Å and 1 Li at 2.54 Å, and one Li atom has moved 1.9 Å away from it. At a charge of 0 the defect has the localised hole. 30% of its orbital is on one P, with 25% on another P nearby. The first P's bond to P, of 2.11 Å, shortens by 0.02 Å. Farther out, two Li at 3.50 to 5.06 Å move most, by 0.11 Å.", "From its element at 0 K, whatever else that would form, it costs 0.43 eV less.", "The following capture's numbers are only for information, and aren't settled, since the carrier is loosely trapped, and in GaN such a one's emission came out 0.8 eV too low. At a charge of 0 the defect can capture an electron from the conduction-band bottom, which frees 1.11 eV. The atoms then move, by 1.3 amu^½ Å in mass-weighted distance, and give 0.31 eV to phonons, so the emission peaks at 0.80 eV. Of that relaxation, 0.15 eV is the correction for the cell's size, mostly for the ions' polarisation beyond it. The motion and its forces are only those within the cell. By the forces that set off that motion, the phonons' mean energy is 47 meV, and so the Huang–Rhys factor is 6.5. That makes the band 0.28 eV wide at half its height in the cold, and 0.33 eV at 300 K. The two states' parabolas cross 0.52 eV up, which is the classical barrier to capture without light. Any error in HSE06's gap passes into these energies.", "That near the valence-band top, and at so high a charge, (+3/+2) may not lie in the gap at all, given the error of the correction for the cell's size. The search stops at a charge of +3, though the defect has more electrons to lose. So a level may be missing, and the formation energy too high where the Fermi level is low.", "The size correction reaches 1.9 eV, so the energy at a charge of +3 is less sure. The level (+3/+2) lies inside r²SCAN's own valence band, and would leave the gap if it moved with that edge to HSE06's. Each charge's spin was chosen at a k-point that splits degenerate levels, and in PBEsol unless another came close there, so a higher one may be the true one. Only its likeliest places were calculated, so a lower one may have been missed. At a charge of +2 it has pushed one Li so far that it may have taken that atom's site, and left that atom as the interstitial. The two may then cost less apart. Only the nearest neighbours are listed, so longer bonds may be left out."]}, "run_times": {"this_property": ["Our DFT code, r²SCAN single point (7 atoms, 81 k-points): 5 s on 4 vCPUs (AMD EPYC).", "Our DFT code, HSE06 single point with band energies (7 atoms, 196 k-points, bands at 1 k-point): 28 s on 16 vCPUs (Intel Xeon).", "Our DFT code, r²SCAN single point with band energies (7 atoms, 196 k-points, bands at 4 k-points): 3 s on 4 vCPUs (AMD EPYC).", "Our DFT code, r²SCAN DFPT Γ-point phonons, permittivity and Born charges with their ground state (7 atoms, 196 k-points, further k-points of its own for the field's response): 18 s on 16 vCPUs (AMD EPYC).", "pydefect, finite-size charge corrections, 30 runs: 2 to 4 s each on 4 vCPUs, summing to 68 s.", "Its runs, timed or not, include those on the perfect crystal, and any on an element, but not those behind its hull of competing phases."]}}